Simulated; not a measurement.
{"title": "HBr breaking the Ge–Ge back bond of (*Ge)₂GeBr₂, on Ge(111), with one Br on each top Ge atom (after 1 Br₂)", "sort": "cleavage of a back bond", "process": "chemical etching, by neutral molecules or atoms in a vacuum, with no ions, light or solvent", "equation": "(*Ge)₂GeBr₂ + HBr(g) → (*Ge)GeBr₃ + *GeH", "notation": "A star marks an atom that is bound to the rest of the solid, a dot a dangling bond, and (g) one molecule or atom in the gas.", "surface": "Ge(111), with one Br on each top Ge atom. It was made from the H-ended face, with Br in place of each H. The surface had already been through (*Ge)₃GeBr + Br₂(g) → (*Ge)₂GeBr₂ + *GeBr. Each earlier step gave the lowest such product that a search found, whatever its barrier. A freer search of one of those steps ended with another bond broken, and the search for this step didn't start from that form, whatever its energy. Br74 also leans on Ge37, at 2.7 Å, which the site's formula leaves out. Br74 also leans on Ge40, at 2.7 Å, which the site's formula leaves out.", "molecules": ["HBr, hydrogen bromide"], "series": [{"series": "A molecule breaks one of a surface atom's bonds (the proton's relay: none; the surface: Ge(111), with one Br on each top Ge atom; the site: 1; the bond: to *Ge (a back bond); the atom's end groups: Br₂; the atom's bonds to the solid: 2; the earlier steps: 1 × Br₂)", "what_changes": "the etchant", "here": "HBr"}, {"series": "A molecule breaks one of a surface atom's bonds (the etchant: HBr; the proton's relay: none; the atom's end groups: Br₂; the atom's bonds to the solid: 2; the earlier steps: 1 × Br₂; the kind of bond: one to the solid)", "what_changes": "the surface and its site", "here": "Ge(111), with one Br on each top Ge atom; site 1; (*Ge)₂GeBr₂; bond to *Ge (a back bond)"}, {"series": "A molecule breaks one of a surface atom's bonds (the etchant: HBr; the proton's relay: none; the surface: Ge(111), with one Br on each top Ge atom; the site: 1; the atom's end groups at first: Br; the kind of bond: one to the solid; the earlier steps' gas: Br₂)", "what_changes": "the number of earlier steps on that atom", "here": "1, (*Ge)₂GeBr₂, bond to *Ge (a back bond)"}, {"series": "A molecule breaks one of a surface atom's bonds (the etchant: HX; the proton's relay: none; the surface: Ge(111), with one X on each top Ge atom; the site: 1; the bond: to *Ge (a back bond); the atom's end groups: X₂; the atom's bonds to the solid: 2; the earlier steps: 1 × X₂)", "what_changes": "the halogen X", "here": "Br"}], "method": {"slab": "The slab was cut from the bulk crystal, with 3 bilayers and an H-capped back. The lowest bilayer and its H are held. For this record DFT relaxed all but the 27 held atoms of the slab's 74 (Ge₅₄H₉Br₁₁), in a periodic cell of 12.00 by 12.00 Å at 120° (1.25 nm²) that is 30 Å high.", "dft": "Plane-wave PAW DFT, with a cutoff of 510 eV (around which the plane waves fade out), a 2×2 mesh of k-points shifted from Γ by 0.5 and 0.5 of a step, Gaussian smearing of 0.01 eV and a dipole correction. Each gas is one molecule in a box, at the same cutoff. Structures were converged on r²SCAN+rVV10's own forces, to 0.03 eV/Å unless a doubt says otherwise, by our optimiser, in which a learned potential only chooses the next point. Each energy is then a single point with a search for lower electronic states, magnetic ones included. The values in HSE06-D3(BJ), rev-vdW-DF2 and RPBE are such single points on r²SCAN+rVV10's structures, and not those methods' own minima or saddles. RPBE has no dispersion term, so can put a state that dispersion binds, as it does a large adsorbed molecule, far too high.", "search": "Paths were searched with the potential PET-MAD (PET-MAD-S 1.6, learned from r²SCAN without spin), with D3(BJ) added. From 2 choices of reacting atoms it relaxed 146 poses with the bonds half made, tried to climb from 26 of them to saddles, and drove the bonds from 26 other starts, and found 6 paths, repeats included. 4 of the lowest paths were then tried in DFT. The record gives one that runs downhill from the gas if there is one, and otherwise the lowest, preferring those without side reactions. Each saddle has a negative curvature in DFT, and was followed down on both sides. A lower path, or another reaction altogether, may exist. Any barrier between the gas and the path's start wasn't searched for in DFT. Beside those counts, a second search from 37 new starts, with another learned potential, offered DFT no further path. The lowest product was also sought by a second search, from new starts.", "zero_point_terms": "They are harmonic, from the vibrations of 11 atoms at and around the reacting bonds, with all the others held.", "warnings": "The optimiser's points go through the program's interface for dynamics, which can warn of a trajectory's energy whenever the search jumps to an unrelated structure. A real change of electronic state at a given structure shows against its single point, and is then listed as a doubt."}, "known_errors": ["Where 17 saddles from the same search were set against experiments, mostly for small molecules on silicon and metals, r²SCAN+rVV10's energy from the gas was off by 0.38 eV on average (70% of their mean size), and too low in 16. Against seven measured activation energies of eliminations from silanes, halodisilanes and germanes in the gas, r²SCAN+rVV10 with zero-point terms was off by 0.18 eV on average (8%), and missed our mark on the changes between like reactions (0.28 eV off, or about 100% of their mean size). On those molecules ωB97M-V (7%) and CCSD(T) (5%) met our marks. The highest step of one atom's removal didn't predict the measured activation energies of eight whole etches of Si and SiO₂, and missed our mark. Three of those, all by halogens or their atoms, had a stage for which no path to a stable product was found, and the other five were off by 0.8 eV on average (about 80%).", "In a random 44 steps with a whole barrier, a harder search from another seed moved that by a mean 0.04 eV (3%), and lowered no highest saddle by over 0.05 eV, but in two it found only a barrier 0.3 or 0.5 eV (5 or 48%) higher. Of eight with a partial or stray path, it lowered one by 1.05 eV (75% of those barriers' mean). Of 11 with no barrier, it gave a saddle in one. ", "Energies are electronic ones, extrapolated to no smearing, with no zero-point, thermal or entropy terms and no spin–orbit coupling. They hold for this slab and coverage, and the slab's size wasn't varied for this case.", "A surface that earlier steps prepared may not be in its lowest form. "], "doubts": ["Some of these results are doubtful; see the notes after them."], "reacting_bonds": {"mechanism_searched": "The reacting Ge atom gains Br, and the Ge atom from which it parts gains H.", "site_and_mechanism": "directly", "bonds_to_form": ["Ge46–Br75", "Ge40–H76"], "bonds_to_break": ["Br75–H76", "Ge46–Ge40"]}, "outcome": "One saddle was found on the path.", "values": [{"quantity": "barrier, for a later part of the step, with further reactions", "definition": "The energy of the saddle less that of the path's start. It isn't that of the equation as written, since other bonds have changed too (in the saddle, Ge37–Ge46 parted or parting; in the path's start, Ge37–Ge46 parted).", "eV": {"r²SCAN+rVV10": 0.84, "HSE06-D3(BJ)": 0.89, "rev-vdW-DF2": 1.03, "RPBE": 1.39}, "agreement": "The slab's 3 methods with dispersion span 0.19 eV, or 23% of r²SCAN+rVV10's value.", "zero_point_term_to_add_eV": {"r²SCAN+rVV10": -0.04}}, {"quantity": "saddle's energy from the gas, for a later part of the step, with further reactions", "definition": "The energy of the saddle less that of the reactants apart. It's negative where the saddle lies below the gas's level. It isn't that of the equation as written, since other bonds have changed too (in the saddle, Ge37–Ge46 parted or parting).", "eV": {"r²SCAN+rVV10": -1.04, "HSE06-D3(BJ)": -0.82, "rev-vdW-DF2": -0.98, "RPBE": -1.28}, "agreement": "The slab's 3 methods with dispersion agree on the sign, and span 0.22 eV, or 21% of r²SCAN+rVV10's value. RPBE, without dispersion, has the same sign as r²SCAN+rVV10.", "zero_point_term_to_add_eV": {"r²SCAN+rVV10": -0.03}}, {"quantity": "reverse barrier, for a part of the step, with further reactions", "definition": "The energy of the saddle less that of the path's end. It isn't that of the equation as written, since other bonds have changed too (in the saddle, Ge37–Ge46 parted or parting; in the path's end, Ge37–Ge46 parted).", "eV": {"r²SCAN+rVV10": 0.71, "HSE06-D3(BJ)": 0.55, "rev-vdW-DF2": 0.74, "RPBE": 1.08}, "agreement": "The slab's 3 methods with dispersion span 0.19 eV, or 27% of r²SCAN+rVV10's value.", "zero_point_term_to_add_eV": {"r²SCAN+rVV10": -0.07}}, {"quantity": "reaction energy, with further reactions", "definition": "The energy of the path's end less that of the reactants apart. It's negative where the step releases energy. The product is the minimum in which this path ends, and may not be the lowest. It isn't that of the equation as written, since other bonds have changed too (in the path's end, Ge37–Ge46 parted).", "eV": {"r²SCAN+rVV10": -1.76, "HSE06-D3(BJ)": -1.37, "rev-vdW-DF2": -1.72, "RPBE": -2.36}, "agreement": "The slab's 3 methods with dispersion agree on the sign, and span 0.39 eV, or 22% of r²SCAN+rVV10's value. RPBE, without dispersion, has the same sign as r²SCAN+rVV10.", "zero_point_term_to_add_eV": {"r²SCAN+rVV10": 0.04}}], "notes": ["No rate is given, since the barrier or the vibrations that were calculated don't support one.", "HSE06-D3(BJ)'s values are less sure, since the program warned of the surface before the step (dispersion reference change)."], "states": {"about": "All of these are r²SCAN+rVV10's, unless a key names another method. An atom's number is its place in the cell, and a bonded neighbour is any atom within about 1.3 times the sum of the covalent radii, which at a saddle can be a mere contact. Energies count from the surface before the step, with any arriving gas far away. An imaginary wavenumber is from DFT's curvature along a direction that the optimiser's model gave, so its size is a lower limit. Stiff vibrations are the harmonic ones above 1300 cm⁻¹, of the atoms around the reacting bonds alone. Bader's charges are left out where their basins were doubtful, and on a slab with covalent bonds between like atoms, where their signs can mislead. Löwdin's are on another scale, and are too positive by the electrons that their orbitals miss, as their mean shows. A slab's gap and edges are those of the whole thin slab at its k-points, surface states and underside included, so they aren't the material's own. Those points omit Γ, so they can overstate even the slab's gap, and serve only to compare states. Where a molecule has no bound empty level, its LUMO is a state of its box. The dipole is the whole cell's, and is positive where its positive end is on top.", "in_order": [{"state": "the surface before the step", "is": "a minimum", "lengths_Å": {"Ge46–Ge40": 2.89}, "bonded_neighbours_Å": {"Ge40": "Ge50 2.40, Ge49 2.44, Ge31 2.59, Ge46 2.89, Br74 2.73", "Ge46": "Br73 2.35, Br64 2.39, Ge37 2.89, Ge40 2.89"}, "loewdin_charges_e": {"Ge40": 0.03, "Ge46": 0.34, "mean of all atoms": 0.03}, "gap_eV": {"r²SCAN+rVV10": 0.82, "HSE06-D3(BJ)": 1.06}, "band_edges_from_the_vacuum_eV": {"r²SCAN+rVV10": {"highest_filled": -5.96, "lowest_empty": -5.15}, "HSE06-D3(BJ)": {"highest_filled": -6.11, "lowest_empty": -5.04}}, "dipole_e_Å": -0.96}, {"state": "the arriving gas", "is": "a molecule of HBr", "lengths_Å": {"Br75–H76": 1.42}, "stiff_vibrations_per_cm": [2637], "bonded_neighbours_Å": {"Br75": "H76 1.42", "H76": "Br75 1.42"}, "loewdin_charges_e": {"Br75": -0.14, "H76": 0.22, "mean of all atoms": 0.04}, "homo_lumo_gap_eV": {"r²SCAN+rVV10": 6.8, "HSE06-D3(BJ)": 7.31}}, {"state": "the path's start", "is": "a minimum", "energy_eV": -1.88, "lengths_Å": {"Ge46–Br75": 2.95, "Ge40–H76": 4.11, "Br75–H76": 1.46, "Ge46–Ge40": 7.27}, "stiff_vibrations_per_cm": [2161], "bonded_neighbours_Å": {"Ge40": "Ge31 2.44, Ge49 2.44, Ge50 2.45", "Ge46": "Br73 2.37, Br64 2.38, Br75 2.95", "Br75": "H76 1.46, Ge46 2.95", "H76": "Br75 1.46"}, "loewdin_charges_e": {"Ge40": -0.17, "Ge46": 0.42, "Br75": -0.02, "H76": 0.18, "mean of all atoms": 0.03}, "gap_eV": {"r²SCAN+rVV10": 0.85, "HSE06-D3(BJ)": 1.17}, "dipole_e_Å": -0.95, "other_bonds_since_the_reactants": "Ge37–Ge46 parted"}, {"state": "the saddle", "is": "a saddle", "energy_eV": -1.04, "lengths_Å": {"Ge46–Br75": 2.64, "Ge40–H76": 1.69, "Br75–H76": 1.91, "Ge46–Ge40": 5.88}, "angles_deg": {"H76–Br75–Ge46": 146, "Ge40–Ge46–Br75": 22, "Br75–H76–Ge40": 168, "Ge46–Ge40–H76": 22}, "imaginary_wavenumber_per_cm": 164, "bonded_neighbours_Å": {"Ge40": "H76 1.69, Ge50 2.41, Ge49 2.41, Ge31 2.54", "Ge46": "Br73 2.39, Br64 2.40, Br75 2.64", "Br75": "Ge46 2.64", "H76": "Ge40 1.69"}, "loewdin_charges_e": {"Ge40": -0.07, "Ge46": 0.41, "Br75": -0.22, "H76": 0.04, "mean of all atoms": 0.03}, "gap_eV": {"r²SCAN+rVV10": 0.69, "HSE06-D3(BJ)": 1.0}, "dipole_e_Å": -1.52, "other_bonds_since_the_reactants": "Ge37–Ge46 and Ge40–Br74 parted"}, {"state": "the path's end", "is": "a minimum", "energy_eV": -1.76, "lengths_Å": {"Ge46–Br75": 2.45, "Ge40–H76": 1.51, "Br75–H76": 4.81, "Ge46–Ge40": 6.97}, "stiff_vibrations_per_cm": [2217], "bonded_neighbours_Å": {"Ge40": "H76 1.51, Ge31 2.39, Ge49 2.41, Ge50 2.42", "Ge46": "Br73 2.40, Br64 2.40, Br75 2.45", "Br75": "Ge46 2.45", "H76": "Ge40 1.51"}, "loewdin_charges_e": {"Ge40": 0.04, "Ge46": 0.44, "Br75": -0.24, "H76": -0.04, "mean of all atoms": 0.03}, "gap_eV": {"r²SCAN+rVV10": 0.39, "HSE06-D3(BJ)": 0.4}, "dipole_e_Å": -1.52, "other_bonds_since_the_reactants": "Ge37–Ge46 and Ge40–Br74 parted"}]}, "structures": {"about": "Positions in Å of the reacting groups and the atoms that hold them, with the vacuum along +z. The minima and saddles are r²SCAN+rVV10's. The slab is periodic in its plane, so two bonded atoms may be printed a cell apart.", "the path's start": "Ge31 6.07 8.12 11.66; Ge40 5.65 7.84 14.04; Ge46 5.30 9.19 21.18; Ge49 7.82 6.99 14.78; Ge50 5.96 10.17 14.74; Br64 4.31 11.15 20.28; Br73 7.50 9.40 20.32; Br75 4.42 7.51 18.92; H76 5.02 8.52 18.05", "the saddle": "Ge31 5.97 8.06 11.82; Ge40 5.92 8.03 14.37; Ge46 5.11 8.13 20.19; Ge49 8.03 6.99 14.88; Ge50 6.08 10.38 14.87; Br64 4.02 10.27 20.14; Br73 7.39 8.84 20.15; Br75 4.77 7.35 17.69; H76 5.22 7.66 15.86", "the path's end": "Ge31 6.08 8.13 11.51; Ge40 6.08 8.12 13.90; Ge46 4.58 8.15 20.71; Ge49 7.94 6.90 14.84; Ge50 5.95 10.34 14.85; Br64 3.88 10.40 20.24; Br73 6.93 8.29 20.23; Br75 3.68 6.89 18.81; H76 4.81 7.35 14.16"}, "notes_on_the_results": {"doubts": ["The layer is crowded, with a Br of the reacting atom 3.31 Å from another atom's, and the energies include that strain or its relief.", "At the path's start Ge40–Ge46 parted already. No saddle was located for that, and one may lie higher.", "By the path's start, Ge37–Ge46 parted too. The equation doesn't show that, and the energies include it.", "By the path's end, Ge40–Br74 parted too. The equation doesn't show that, and the energies include it.", "One of the potential's lowest adsorbed complexes reacted as DFT relaxed it, by this step or another, so there may be a way with no barrier.", "In the surface before the step Br74 lies 2.8 Å under Ge46, where it may not get directly from the gas."]}, "run_times": ["r²SCAN+rVV10 relaxation, with the learned potential PET-MAD choosing the steps, 11 runs (72 to 76 atoms): 64 to 265 s each on 16 vCPUs (AMD EPYC, Intel Xeon).", "r²SCAN+rVV10 single point, with a search for lower electronic states, 14 runs (72 to 76 atoms): 94 to 575 s each on 16 vCPUs (AMD EPYC, AMD EPYC 9755, Intel Xeon).", "search for the lowest product with the learned potential PET-MAD and D3(BJ), 3 runs (74 to 76 atoms): 361 to 419 s each on 16 vCPUs (AMD EPYC).", "r²SCAN+rVV10 relaxation of a molecule in the DFT code, with the learned potential PET-MAD choosing the steps, 2 runs (2 atoms): 9 to 11 s each on 8 vCPUs (AMD EPYC).", "r²SCAN+rVV10 single point of a molecule in the DFT code, with a search for lower electronic states, 2 runs (2 atoms): 12 to 13 s each on 8 vCPUs (AMD EPYC).", "relaxations with the learned potential PET-MAD and D3(BJ) (74 atoms): 257 s on 8 vCPUs (AMD EPYC).", "search for the step's paths with the learned potential PET-MAD and D3(BJ) (76 atoms): 3,942 s on 16 vCPUs (AMD EPYC).", "starts for a second search with the learned potential PET-MAD and D3(BJ) (76 atoms): 319 s on 8 vCPUs (AMD EPYC).", "searches for saddles and their ends with a learned potential, and not DFT (76 atoms): 128 s on one shared H100.", "r²SCAN+rVV10 search for saddles and their ends in the DFT code, with the learned potential PET-MAD choosing the steps (76 atoms): 2,130 s on 16 vCPUs (AMD EPYC).", "first guesses at the step's saddles with the learned potential PET-MAD and D3(BJ) (76 atoms): 194 s on 16 vCPUs (Intel Xeon).", "relaxations with a learned potential, and not DFT (76 atoms): 59 s on one shared H100.", "rev-vdW-DF2 single point of a molecule in the DFT code, with a search for lower electronic states (2 atoms): 11 s on 8 vCPUs (AMD EPYC).", "RPBE single point of a molecule in the DFT code, with a search for lower electronic states (2 atoms): 6 s on 8 vCPUs (AMD EPYC).", "HSE06-D3(BJ) single point of a molecule in the DFT code, with a search for lower electronic states (2 atoms): 15 s on 8 vCPUs (AMD EPYC).", "rev-vdW-DF2 single point, with a search for lower electronic states (74 atoms): 175 s on 16 vCPUs (AMD EPYC).", "RPBE single point, with a search for lower electronic states (74 atoms): 221 s on 16 vCPUs (Intel Xeon).", "HSE06-D3(BJ) single point, with a search for lower electronic states (74 atoms): 1,025 s on 16 vCPUs (Intel Xeon).", "rev-vdW-DF2 single points on 3 structures in the DFT code, with a search for lower electronic states (76 atoms): 581 s on 16 vCPUs (AMD EPYC).", "RPBE single points on 3 structures in the DFT code, with a search for lower electronic states (76 atoms): 653 s on 16 vCPUs (Intel Xeon).", "HSE06-D3(BJ) single points on 3 structures in the DFT code, with a search for lower electronic states (76 atoms): 105 s on one H100.", "r²SCAN+rVV10 force constants by finite differences in the DFT code, 4 runs (74 to 76 atoms): 1,019 to 2,203 s each on 16 vCPUs (AMD EPYC, Intel Xeon).", "r²SCAN+rVV10 force constants by finite differences in the DFT code (2 atoms): 19 s on 8 vCPUs (AMD EPYC)."]}